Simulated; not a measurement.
{"formula": "NbCr2", "space_group": "Fd-3m", "property": "phonon spectrum", "method": {"name": "harmonic phonons by finite displacements in r²SCAN", "program": "The DFT code for the forces and phonopy 4.13 for the interpolation, with our own scripts for the force constants and sums", "known_error": "In our tests on crystals that r²SCAN makes metals without moments, the entropy at 298 K was typically 2% from the measured one and at worst 13% too low (13 crystals), the highest optical frequency at Γ, without any longitudinal shift, typically 4% and at worst 14% (14), and the zone's boundary wasn't tested."}, "notes": ["The force constants are from frozen waves at 6 distinct wavevectors, on a superlattice that is at least 13 Å across.", "The electrons are smeared by 0.15 eV, which weakens any anomaly that comes from the Fermi surface.", "The sums over the modes are given whether or not the crystal survives to each temperature, and leave out anharmonicity, thermal expansion and the electrons' part.", "The k-points can move a metal's low modes far: in our tests a denser mesh raised one by half in one metal, and made a large imaginary one real in another.", "An instability that the Fermi surface causes between the calculated wavevectors could be missed, as could a weak one to a uniform strain.", "The Debye temperature is that of a Debye spectrum with the same mean frequency, and can lie far from the usual one, which rests on the sound waves.", "The dispersion's lines are in the reciprocal axes of the conventional cell, and run from Γ up to the wave that doubles the primitive cell. A point with * is interpolated, which is least sure for the lowest branches, and can make a real mode imaginary.", "The remaining notes are on the crystal's structure and ground state.", "r²SCAN puts the magnetic metals Cr, Fe and Co too low in energy beside many of their compounds, so one that has been made can seem unstable, most of all where that element is among its competing phases."], "structure": {"origin_choice": 2, "cell": {"a": 6.914}, "sites": [["Nb", "8a", 0.125, 0.125, 0.125], ["Cr", "16d", 0.5, 0.5, 0.5]], "relaxed_in": "r²SCAN", "starting_structure": "a measured one from the Crystallography Open Database"}, "values": {"has_imaginary_modes": false, "highest_frequency_cm-1": 408, "optical_frequencies_at_gamma_cm-1": [197, 197, 197, 199, 199, 199, 237, 237, 237, 307, 307, 312, 312, 312, 408], "frequencies_at_zone_boundary_cm-1": {"L": [105, 105, 134, 134, 173, 196, 201, 201, 218, 218, 218, 233, 236, 236, 257, 302, 302, 349], "X": [138, 138, 145, 145, 153, 153, 172, 172, 217, 217, 218, 218, 253, 253, 280, 280, 302, 302]}, "dispersion_cm-1": {"(ζ, 0, 0)": {"ζ = 0": [0, 0, 0, 197, 197, 197, 199, 199, 199, 237, 237, 237, 307, 307, 312, 312, 312, 408], "ζ = 1/4*": [40, 40, 76, 183, 183, 195, 200, 206, 206, 234, 237, 237, 300, 301, 306, 306, 310, 397], "ζ = 1/2": [78, 78, 135, 165, 165, 195, 196, 203, 203, 224, 234, 234, 280, 287, 292, 292, 303, 367], "ζ = 3/4*": [111, 111, 150, 150, 161, 181, 181, 183, 212, 220, 223, 223, 247, 274, 282, 282, 297, 328], "ζ = 1": [138, 138, 145, 145, 153, 153, 172, 172, 217, 217, 218, 218, 253, 253, 280, 280, 302, 302]}, "(ζ, ζ, 0)": {"ζ = 0": [0, 0, 0, 197, 197, 197, 199, 199, 199, 237, 237, 237, 307, 307, 312, 312, 312, 408], "ζ = 1/4*": [50, 56, 107, 178, 179, 190, 197, 208, 209, 229, 237, 237, 285, 295, 300, 306, 308, 386], "ζ = 1/2": [88, 100, 144, 152, 175, 182, 189, 193, 224, 226, 229, 235, 247, 272, 280, 287, 292, 343], "ζ = 3/4*": [118, 126, 141, 147, 156, 162, 168, 183, 217, 227, 229, 241, 255, 270, 270, 278, 278, 315], "ζ = 1": [138, 138, 145, 145, 153, 153, 172, 172, 217, 217, 218, 218, 253, 253, 280, 280, 302, 302]}, "(ζ, ζ, ζ)": {"ζ = 0": [0, 0, 0, 197, 197, 197, 199, 199, 199, 237, 237, 237, 307, 307, 312, 312, 312, 408], "ζ = 1/8*": [33, 33, 69, 186, 190, 190, 203, 203, 208, 235, 235, 239, 300, 300, 310, 310, 310, 399], "ζ = 1/4*": [62, 62, 130, 177, 177, 177, 203, 203, 211, 229, 229, 239, 277, 277, 299, 306, 306, 378], "ζ = 3/8*": [87, 87, 155, 155, 168, 184, 202, 202, 211, 220, 220, 236, 250, 250, 276, 303, 303, 357], "ζ = 1/2": [105, 105, 134, 134, 173, 196, 201, 201, 218, 218, 218, 233, 236, 236, 257, 302, 302, 349]}}, "density_of_states": {"bin_width_cm-1": 25, "percent_of_modes": [0, 0, 1, 3, 6, 8, 11, 13, 12, 15, 9, 13, 5, 2, 1, 0, 0]}, "mean_frequency_cm-1": 214, "mean_frequency_by_element_cm-1": {"Nb": 171, "Cr": 235}, "debye_temperature_of_the_mean_frequency_K": 410, "widest_gap_cm-1": 0, "zero_point_energy_meV_per_atom": 39.7, "vibrational_free_energy_meV_per_atom": {"50 K": 40, "100 K": 38, "200 K": 25, "298 K": 1, "600 K": -111, "1000 K": -319}, "vibrational_entropy_J_per_K_mol_atoms": {"50 K": 1.3, "100 K": 6.6, "200 K": 18.2, "298 K": 26.8, "600 K": 43.4, "1000 K": 56.0}, "isochoric_heat_capacity_J_per_K_mol_atoms": {"50 K": 3.6, "100 K": 12.4, "200 K": 20.3, "298 K": 22.7, "600 K": 24.4, "1000 K": 24.7}, "isochoric_specific_heat_at_298_K_J_per_g_K": 0.346, "mean_on_site_force_constant_N_per_m": {"Nb": 176, "Cr": 181}, "rms_displacement_along_one_axis_at_298_K_Å": {"Nb": 0.065, "Cr": 0.065}, "rms_displacement_along_one_axis_at_0_K_Å": {"Nb": 0.035, "Cr": 0.039}}, "measured": ["Measured: Debye temperature 454 K.", "Measured: Debye temperature 453.9 K (from elastic constants, from measured elastic moduli).", "Measured: heat capacity 17.45 cal/(mol K) (298 K).", "Measured: heat capacity 17.464 cal/(mol K) (298 K).", "Measured: heat capacity 17.464 cal/(mol K), or 24.356 J/(K·mol of atoms) (298 K).", "Measured: standard entropy 83.7 J/(mol K) (cubic, 298 K)."], "ground_state": {"method": "r²SCAN", "program": "dft", "energy_above_hull_meV_per_atom": 151, "magnetic_order": "none"}, "notes_on_the_results": {"notes": ["The zone's boundary is listed only where a wave doubles the cell. The softest mode there has 89% of its kinetic energy on Nb and 11% on Cr, and moves the atoms mostly across the wavevector. Nb moves furthest.", "The spectrum has no gap wider than 6 cm⁻¹."]}, "run_times": {"this_property": ["r²SCAN single point (6 atoms, 12×12×12 k-mesh): 4 s on 4 vCPUs (AMD EPYC).", "r²SCAN single point, 14 runs: from 29 s (6 atoms, 12×12×12 k-mesh) to 5.8 min (24 atoms, 432 k-points) on 16 vCPUs, summing to 37 min.", "phonopy, phonon spectrum and thermal properties from given force constants (6 atoms): 1 s on 4 vCPUs (AMD EPYC).", "phonopy, phonon density of states from given force constants (6 atoms): 1 s on 4 vCPUs (AMD EPYC).", "phonopy, phonon dispersion from given force constants (6 atoms): 1 s on 4 vCPUs (AMD EPYC).", "Together these used 9.8 vCPU-hours."]}}